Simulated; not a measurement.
{"formula": "CaIrF6", "space_group": "C2/m", "property": "band gap and magnetic moments under pressure", "method": {"name": "r²SCAN, from cells of slightly less and more volume with the shape and atoms relaxed, at 0 K", "program": "dft", "known_error": "In our tests of r²SCAN on nine mostly stiff crystals without moments, the gap's dE/d ln V was on average 1.0 eV from the measured one and its dE/dP 7 meV per GPa, though a soft crystal's error per GPa can be many times that, and those tests say nothing of a magnet's slopes."}, "notes": ["The slopes leave out spin–orbit coupling, which can change them.", "The remaining notes are on the crystal's structure and ground state.", "The magnetic orders were compared without spin–orbit coupling, which is strong on Ir, and can change which is lowest.", "r²SCAN can choose the wrong magnetic order, or give one to a crystal that really has none."], "caution": "Some of these results are doubtful; see the notes after them.", "values": {"gap_slope_with_pressure_meV_per_GPa": null, "gap_slope_with_log_volume_eV": null, "least_direct_gap_slope_with_log_volume_eV": null, "log_moment_slope_with_log_volume": null, "hydrostatic_bulk_modulus_GPa": null}, "structure": {"cell": {"a": 9.845, "b": 5.891, "c": 5.648, "beta": 125.88}, "sites": [["Ca", "2a", 0, 0, 0], ["Ir", "2d", 0, 0.5, 0.5], ["F", "4i", 0.2676, 0, 0.384], ["F", "8j", 0.0586, 0.2692, 0.7855]], "relaxed_in": "r²SCAN", "starting_structure": "a calculated one from the Alexandria database"}, "ground_state": {"method": "r²SCAN", "program": "dft", "energy_above_hull_meV_per_atom": 6, "band_gap_eV": 0.56, "band_gap_with_spin_orbit_eV": 0.48, "magnetic_order": "antiferromagnetic"}, "notes_on_the_results": {"notes": ["Under pressure the cell has a strain that costs next to nothing, so no slope is given.", "Its elastic constants didn't settle whether the structure is mechanically stable, and these results are for it with its symmetry kept.", "The remaining notes are on the crystal's structure and ground state.", "The crystal's relaxation moved far from the starting structure.", "The crystal lies 6 meV per atom above another structure of this formula, one built by analogy with a form of CaRhF₆, in space group R-3.", "Without a U, the gap in r²SCAN of a compound with moments on an open d shell can be several times too narrow."]}, "run_times": {"this_property": ["r²SCAN relaxation in a fixed cell, 7 runs (16 atoms, 150 k-points, spin-polarised): from 44 s (1 step) to 2.8 min (8 steps) on 16 vCPUs, summing to 10 min."]}}